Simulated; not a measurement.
{"formula": "MgMoO4", "space_group": "C2/m", "property": "band gap", "method": {"name": "HSE06, without phonons or spin–orbit coupling, but for the values that name the coupling", "program": "dft", "known_error": "In our tests on 35 oxides of early transition metals to which it gave over 4 eV, HSE06's gap was always wider than the measured one, mostly an edge of absorption, by 1.0 eV on average."}, "notes": ["Coordinates of k are in the reciprocal axes of the conventional cell."], "structure": {"cell": {"a": 10.289, "b": 9.277, "c": 7.041, "beta": 107.12}, "sites": [["Mg", "4g", 0, 0.1792, 0], ["Mg", "4i", 0.2009, 0, 0.3578], ["Mo", "4h", 0, 0.2497, 0.5], ["Mo", "4i", 0.2698, 0, 0.905], ["O", "4i", 0.1407, 0, 0.0392], ["O", "4i", 0.1996, 0, 0.6453], ["O", "8j", 0.0417, 0.1527, 0.3037], ["O", "8j", 0.1343, 0.3441, 0.0282], ["O", "8j", 0.1419, 0.3555, 0.6084]], "relaxed_in": "r²SCAN", "starting_structure": "a measured one from the Crystallography Open Database"}, "values": {"band_gap_eV": 5.2, "gap_type": "indirect", "valence_top_at": "zone-boundary point k = (1, 0, 0)", "conduction_bottom_at": "Γ", "least_direct_gap_eV": 5.23, "least_direct_gap_at": "Γ", "band_gap_with_spin_orbit_eV": 5.2}, "measured": ["The measured optical gap is 4.97 eV, the energy at which the edge's Urbach tails converge, from 100 to 500 K, by optical absorption, on a single crystal, taken here to be of the form with space group C2/m (Fedyunin et al., Physics of the Solid State, 2020).", "A measured optical gap includes the effect of vibrations, which usually narrow it, by as much as 1 eV in the widest gaps. The exciton's binding lowers it too, and only some calculations include that. It can lie above a calculated one where the gap is indirect or forbidden, or where it is read from a Tauc plot, which depends on the kind of transition that is assumed."], "ground_state": {"method": "r²SCAN", "program": "dft", "energy_above_hull_meV_per_atom": 0, "band_gap_eV": 4.11, "magnetic_order": "none"}, "notes_on_the_results": {"notes": ["Spin–orbit coupling doesn't change the gap in r²SCAN on this structure, and so is taken not to change HSE06's."]}, "run_times": {"this_property": ["HSE06 single point with band energies (24 atoms, 18 k-points, bands at 5 k-points): 73 s on 16 vCPUs (AMD EPYC).", "r²SCAN+SOC single point with band energies (24 atoms, 36 k-points, with a search for the band edges): 4.6 min on 16 vCPUs (AMD EPYC).", "Together these used 94 vCPU-minutes.", "Of these, the runs added for a study of the band edges with spin–orbit coupling used 74 vCPU-minutes."]}}